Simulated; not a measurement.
{"formula": "Ag2ZrF6", "space_group": "P4_2/mnm", "property": "surface energy and band edges", "of": {"face": "(1 0 1)", "termination": "AgF, with F at 0.29 Å beneath it as cut"}, "method": {"name": "r²SCAN on a slab, with HSE06 for the band edges that are marked so", "program": "dft", "known_error": "In our tests on ten faces, ionisation energies were on average 0.4 eV off in HSE06 and 0.8 in r²SCAN, and up to 1.1 and 1.7 too low (MgO), and seven faces' affinities 0.3 and 0.4 eV off on average, and up to 0.9 and 1.2; the surface energy is untested."}, "notes": ["The cut breaks 12.6 Ag–F (2.38 to 2.46 Å) bonds per nm², for the two new faces together.", "The slab is bare and stoichiometric. A learned potential (PET-OMat) chose its cut and starting positions, from which r²SCAN relaxed it, with its middle held. A reconstruction may have been missed.", "The remaining notes are on the crystal's structure and ground state.", "r²SCAN puts Cu's and Ag's filled d levels too high, so such a compound's gap is typically 1 to 2 eV too narrow, and can close."], "caution": "The crystal's structure or ground state is in some doubt; see the notes after the results.", "structure": {"cell": {"a": 5.303, "c": 10.72}, "sites": [["Ag", "4e", 0, 0, 0.337], ["Zr", "2a", 0, 0, 0], ["F", "4f", 0.2686, 0.2686, 0], ["F", "8j", 0.3159, 0.3159, 0.3622]], "relaxed_in": "r²SCAN", "starting_structure": "a calculated one from the Alexandria database", "slab": {"atoms": 90, "thickness_A": 23.8, "surface_cell": {"a": 5.3, "b": 11.96, "gamma": 90.0}}}, "values": {"surface_energy_J_per_m2": 0.24, "ionisation_energy_eV": 6.48, "electron_affinity_eV": 3.66, "ionisation_energy_hse06_eV": 7.58, "electron_affinity_hse06_eV": 3.19, "gap_at_face_eV": 2.82, "tensile_surface_stress_averaged_over_directions_N_per_m": -0.1, "outer_atoms_move_out_from_slab_middle_A": {"F": -0.25, "Ag": -0.46}}, "ground_state": {"method": "r²SCAN", "program": "dft", "energy_above_hull_meV_per_atom": 53, "magnetic_order": "none"}, "notes_on_the_results": {"notes": ["The remaining notes are on the crystal's structure and ground state.", "The crystal lies 53 meV per atom above another structure of this formula, one built by analogy with a form of K₂ZrF₆, in space group C2/c."]}, "run_times": {"this_property": ["The learned potential PET-OMat, first guess at the structure, which DFT may not use (18 atoms): 12 s on 4 vCPUs (AMD EPYC).", "The learned potential PET-OMat, screening and relaxations of candidate slabs, 3 runs (at most 128 atoms): from 1.9 min (1 face) to 11 min (13 faces) on 16 vCPUs (AMD EPYC), summing to 16 min.", "r²SCAN relaxation in a fixed cell (18 atoms, 16 k-points, cell with vacuum, 4 steps): 21 s on 4 vCPUs (Intel Xeon).", "r²SCAN relaxation in a fixed cell, 5 runs (cell with vacuum): from 21 s (36 atoms, 16 k-points, 5 steps) to 2.2 min (90 atoms, 8 k-points, 13 steps) on 16 vCPUs (Intel Xeon), summing to 5.0 min.", "r²SCAN single point, 7 runs: from 10 s (18 atoms, 48 k-points) to 42 s (54 atoms, 4 k-points, cell with vacuum) on 4 vCPUs (Intel Xeon), summing to 2.4 min.", "r²SCAN single point, 5 runs (cell with vacuum): from 22 s (54 atoms, 6 k-points) to 42 s (90 atoms, 8 k-points) on 16 vCPUs (Intel Xeon), summing to 2.5 min.", "r²SCAN single point with band energies, 3 runs (cell with vacuum): from 37 s (36 atoms, 16 k-points, bands at 17 k-points) to 2.4 min (90 atoms, 6 k-points, bands at 14 k-points) on 16 vCPUs (Intel Xeon), summing to 4.7 min.", "r²SCAN single point with band energies, 2 runs (18 atoms, bands at 1 k-point): 9 s (32 k-points) and 10 s (75 k-points) on 4 vCPUs (Intel Xeon).", "HSE06 single point, 4 runs: from 18 s (18 atoms, 75 k-points) to 2.6 min (54 atoms, 6 k-points, cell with vacuum) on 16 vCPUs (Intel Xeon), summing to 5.7 min.", "Together these used 9.3 vCPU-hours.", "These runs were for 3 cuts of its faces together."]}}